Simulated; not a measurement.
{"formula": "HfCu4Be", "space_group": "R3m", "property": "optical response and colour of a metal", "method": {"name": "r²SCAN", "program": "dft", "known_error": "In our tests on 21 metals, its reflectance near 633 nm missed the measured one by 4 percentage points in the median, but by 19 to 28 in copper, TiN and AuAl₂, and in an earlier test by 38 in VN."}, "notes": ["The spectrum is that of independent particles, without local fields or spin–orbit coupling. The free electrons' damping isn't calculated, but taken as 0.1 eV. The transitions between bands are smeared by 0.1 eV, and their lifetimes, which would smooth peaks and dips, are left out.", "A reflectance is a flat surface's at normal incidence, and the colour is that of its mirror reflection in daylight. They and ε are means over polarisations. The film is free-standing and has that mean ε, and the sunlight is AM1.5G. The sphere is far smaller than the wavelength, and a value for a range is a mean over photon energy.", "r²SCAN puts the filled d bands of Cu too high, so any transitions from them begin too low, in a true metal by some tenths of an eV.", "The lowest plasmon is taken as the first energy at which ε₁ rises through zero with an ε₂ under 2, or under 5 if that zero is sharp. The strongest peak of energy loss can lie far higher. Over 8 eV ε₁ often grazes zero, so the plasmon can be many eV wide, and another zero could have counted. Its energy hasn't been tested against measurement."], "values": {"unscreened_plasma_energy_of_free_electrons_eV": 1.89, "polarisation_of_plasmon_and_onset": "none, as they are those of the mean ε", "lowest_plasmon_eV": 16.49, "interband_onset_eV": 0.49, "reflectance_percent": {"450 nm": 58, "550 nm": 64, "633 nm": 70, "650 nm": 71}, "permittivity_at_633_nm": {"ε1": -15, "ε2": 31}, "interband_ε2": {"0.5 eV": 1.3, "0.75 eV": 16, "1 eV": 48, "1.25 eV": 73, "1.5 eV": 60, "2 eV": 28, "3 eV": 13, "5 eV": 7.8}, "plasmonic_quality_−ε1/ε2_at_633_nm": 0.47, "colour_CIELAB": {"L*": 85, "a*": -1, "b*": 5, "C*": 5}, "sunlight_absorbed_by_an_opaque_piece_percent": 35, "daylight_through_a_10_nm_film_percent": 16, "width_of_hyperbolic_range_eV": 0.0, "absorption_of_a_small_sphere_in_water_um2_per_um3": {"400 to 700 nm": 14, "700 to 1350 nm": 2.0}, "mean_interband_ε2_from_800_to_2500_nm": 43}, "structure": {"cell": {"a": 4.792, "c": 11.221}, "sites": [["Hf", "3a", 0, 0, 0], ["Cu", "3a", 0, 0, 0.2524], ["Cu", "9b", 0.1655, 0.8345, 0.4568], ["Be", "3a", 0, 0, 0.6219]], "relaxed_in": "r²SCAN", "starting_structure": "a calculated one, made by putting other elements into a structure from the Materials Project or the Crystallography Open Database and relaxing it with the learned potential PET-OMat"}, "ground_state": {"method": "r²SCAN", "program": "dft", "energy_above_hull_meV_per_atom": 0, "magnetic_order": "none"}, "notes_on_the_results": {"notes": ["The free electrons' plasma energy is 1.89 eV (1.9 across c and 1.8 along c). The mean ε₁ first rises through zero at 0.25 eV, but with an ε₂ of 19 that is too damped to count as a plasmon. The lowest zero that is sharp, or has little loss, is the plasmon at 16.49 eV.", "Up to 8 eV, the mean ε₂ of the transitions between bands has a local peak of 73 at 1.2 eV. It first reaches 1 at 0.49 eV. A clear window, in which it stays under 1 just above the plasmon, is looked for only where the plasmon lies under 5 eV.", "At 633 nm, depending on the polarisation, it reflects 71% across c and 67% along c, a contrast of 4 points.", "The absorption of a small sphere of it in water has no strong, clear peak between 0.5 and 5 eV, but rises to 68 μm² per μm³ by 5 eV. The sphere's plasmon needs ε₁ near −3.5 and a small ε₂.", "From 1.56 eV to 1.64 eV, ε₁ is negative for one polarisation and positive for another. But to count as hyperbolic it has to be larger in size than ε₂ in both, and no such range is 0.05 eV wide. Within that stretch it comes nearest at 1.59 eV, where ε is −2.5 + 58i across c and 2.8 + 55i along c."]}, "run_times": {"this_property": ["r²SCAN single point with independent-particle optics (6 atoms, 1,024 k-points, 83 bands, k·p interpolation between the k-points): 2.7 min on 4 vCPUs (Intel Xeon)."]}}